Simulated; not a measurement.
{"formula": "Co2FeGe", "space_group": "Fm-3m", "property": "core-level shift in X-ray photoemission", "of": {"line": "Fe 2p", "reference": "LaFePO, in space group 129"}, "method": {"name": "r²SCAN without spin–orbit coupling, with a core electron lifted to the Fermi level on one atom in a supercell of 32 atoms, and the valence electrons relaxed (ΔSCF). Our own script subtracts the reference crystal's result", "program": "VASP 6.6.1", "known_error": "Our only tests on magnets were ten lines of Fe, Co, Ni, NiO, Co₃Sn₂S₂, CuBi₂O₄ and VN (to which r²SCAN gives moments), of which divalent Cu's lay 1.5 eV below the measured one, and the others from 0.7 below to 0.4 above, while in ionic oxides without moments most lines were about 1 eV too high."}, "notes": ["A positive shift is a higher binding energy than the reference's. The initial-state part is from the level's depth in the ground state, and the screening part is positive where the hole is screened less well than in the reference. Satellites, vibrations and surfaces are left out.", "The level's depth is from the crystal's own cell, and the screening part from two runs of the supercell with the same settings, with the hole and without. There the hole's atom is a species of its own, and the others may have softer PAW files.", "The reference was calculated at its structure as relaxed in r²SCAN.", "The remaining notes are on the crystal's structure and ground state.", "r²SCAN can give a metal moments that are too large, or that the real one lacks, and can choose the wrong order."], "caution": "Some of these results are doubtful; see the notes after them.", "values": {"binding_energy_from_the_fermi_level_eV": 707.87, "binding_energy_shift_eV": 1.07, "initial_state_part_eV": 1.25, "screening_part_eV": -0.18, "counted_from": "the Fermi level", "reference_counted_from": "the Fermi level"}, "structure": {"cell": {"a": 5.703}, "sites": [["Co", "8c", 0.25, 0.25, 0.25], ["Fe", "4a", 0, 0, 0], ["Ge", "4b", 0.5, 0.5, 0.5]], "relaxed_in": "r²SCAN", "starting_structure": "a calculated one from the Materials Project"}, "ground_state": {"method": "r²SCAN", "program": "our DFT code", "energy_above_hull_meV_per_atom": 0, "magnetic_order": "ferromagnetic"}, "notes_on_the_results": {"notes": ["The spins were started in the crystal's ferromagnetic order. The reference, LaFePO, is calculated with no moments allowed, so any shift includes what the moments themselves do. The calculated moment on Fe, if it is real, would split the line into a multiplet. That is left out, since the level is averaged over both spins, so a spectrum's tallest peak may lie elsewhere. The hole changes its atom's valence moment from 3.1 to 1.6 μB. A real line then has satellites, and this is the energy of its best screened part."]}, "run_times": {"this_property": ["VASP, r²SCAN ground state with its core levels, 2 runs: 1.8 min (4 atoms, 17×17×17 k-mesh, spin-polarised) and 13 min (8 atoms, 648 k-points) on 16 vCPUs (AMD EPYC).", "VASP, r²SCAN ΔSCF core-level binding energy from a ground state and a core-hole run, 2 runs: 6.9 min (32 atoms, 4×4×4 k-mesh, spin-polarised) and 51 min (64 atoms, 3×3×3 k-mesh) on 16 vCPUs (Intel Xeon).", "Together these used 19 vCPU-hours.", "Its runs, timed or not, include those on its reference."]}}